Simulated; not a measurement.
{"what": "Decomposition of CH3C(NH)NH2 in the gas", "formula": "C2H6N2", "about": "The first step by which one uncharged molecule falls into two, in the gas, which competes with atomic layer deposition. Routes of several steps, chains of radicals, reactions between molecules and those on surfaces weren't searched, and any of them can be far faster. The molecule is a precursor, a co-reactant or a possible by-product of a cycle that deposits a conductor, and may never have been made. Formulas show which atoms are joined, and no multiple bonds.", "method": {"program": "The DFT code, in Gaussian basis sets, with all electrons and scalar relativity (X2C), but for the values that are marked as in plane waves.", "search": "The learned potential OrbMol-v2 searched each species' shapes, conformers and spins. It also ranked the breaking of every bond outside a ring, and the usual eliminations, in which an atom or group moves through a ring of up to six to another that then leaves. It sought the saddles of up to six with low products. DFT followed the loss of each ligand from a metal, and what the potential found likeliest of the rest. Retro-ene steps, those that break two bonds of a ring, and most within one alkyl group weren't searched.", "structures": "The lowest few forms of each low spin, and the saddles, were relaxed in PBE0-D3(BJ), which also gave the harmonic vibrations. That used x2c-TZVPPall on C and H, and the energies' basis on other atoms.", "energies": "Single points on those structures, each with a search for lower electronic states, in x2c-TZVPPall (quadruple zeta from K on) with added diffuse functions, and with no counterpoise correction. Open shells are unrestricted, and so is a singlet where that lowers it. Each species has the spin that is lowest in ωB97M-V, which is the main method, and a saddle has the molecule's. ωB97M(2) is a double hybrid, which can fail badly for a partly filled d shell.", "CCSD(T)": "On restricted Hartree–Fock orbitals, in x2c-TZVPPall, plus MP2's change on going to x2c-QZVPPall with added diffuse functions. Hf to Hg instead have cc-pwCVTZ-PP and cc-pwCVQZ-PP, with core potentials. The valence is correlated, with any shells just under it. It isn't extrapolated to a complete basis.", "plane_waves": "Four functionals that are used on metals' surfaces are shown for comparison, and enter no rate. They are PAW single points on the same structures and spins, with 10 Å or more between periodic images, and cutoffs centred on 510 or 570 eV. RPBE has no dispersion, and optB88-vdW is close kin to rev-vdW-DF2, so their agreement shows little.", "thermal_terms": "An ideal gas of rigid rotors with unscaled harmonic vibrations, in one conformer. The entropy of modes under about 100 cm⁻¹ is damped by Grimme's formula. All the methods share these terms, and the spin–orbit shift.", "charges_and_bond_orders": "Intrinsic charges come from the DFT code's own form of intrinsic atomic orbitals, and bond orders are Wiberg–Mayer indices in similar orbitals.", "rates": "A channel with a saddle has transition-state theory's rate, with no tunnelling. One without is a rough ceiling, as no path was calculated: the equilibrium constant, times the rate at which its products would rejoin at every collision of hard spheres 5 Å across. That ceiling and kT/h cap every channel. A barrier to rejoining, a change of spin or the need to line up can make the real rate lower by powers of ten. Each is then slowed to 100 Pa of N2 by Lindemann and Hinshelwood's formula, with strong collisions and harmonic states. They're forward rates alone, and an error of 10 kJ/mol changes one 8-fold at 300 °C. The shared entropies' error can be tenfold too, and isn't in the spread."}, "check_against_measurements": "A check on 9 measured activation energies (of β-hydride elimination from alkyls of B, Al and Ga, and of the decay of SiH4, Si2H6 and GeH4) missed its marks, as only 5 gave a saddle in PBE0. With ωB97M-V added for such saddles, 9 of the same cases give one, and ωB97M-V is off by a mean of 10 kJ/mol (6.3%), and most on Si2H6, whose saddle lies under its products. Its changes between like molecules are 83% off, and too few are clear for a verdict. On 36 measured main-group bond enthalpies (nearly all to H, halogens or alkyls, and none of them to Ga or In), ωB97M-V is off by a mean of 10 kJ/mol (3.1%), and passes the marks that were set beforehand. Those had too few cases like this molecule's fastest channel to check it. Against 5 measured rates of silanes' and aluminium alkyls' eliminations at high pressure, the rates were off by a mean factor of 18.1 in ωB97M-V, 19.8 in PBE0-D3(BJ) and 86.0 in r²SCAN-D4. As free-energy barriers, in ωB97M-V, 8 differences between them of over 0.2 eV (0.68 on average) were 29% off, and 100% had the right sign. So ωB97M-V missed our pass mark (tenfold, with differences under 50% off and 85% right in sign). No transition metal's rate was checked, nor the slowing at low pressure.", "searched": {"starts_of_the_molecule": 32, "channels_ranked_by_the_learned_potential": 8, "saddles_sought": 2, "saddles_that_it_found": 2}, "doubts": ["A molecule with a ring or a multiple bond often falls apart fastest by a shift of hydrogen, a retro-ene step or its ring's opening, which the total lacks."], "channels": [{"reaction": "CH3C(NH)NH2 → CH3CN + NH3", "how": "H moves from N to N through a ring of 4 atoms, and the bond between that N and C breaks", "products_less_the_molecule": {"enthalpy_at_298_K_kJ_per_mol": {"ωB97M-V": 34.5, "PBE0-D3(BJ)": 56.5, "r²SCAN-D4": 49.2, "ωB97M(2)": 25.1, "CCSD(T)": 21.7}, "agreement": "They agree on its sign, and span 35 kJ/mol, or 101% of ωB97M-V's.", "the_same_in_plane_waves": {"rev-vdW-DF2": 46.5, "r²SCAN+rVV10": 51.7, "optB88-vdW": 40.0, "RPBE": 17.3}, "PBE0-D3(BJ)_entropy_at_298_K_and_1_bar_J_per_mol_K": 138}, "saddle": {"notes": "It's the lowest of 16 tries with the learned potential, refined in PBE0-D3(BJ). It was followed downhill to both sides in PBE0-D3(BJ).", "over_the_molecule": {"enthalpy_at_298_K_kJ_per_mol": {"ωB97M-V": 263.0, "PBE0-D3(BJ)": 262.7, "r²SCAN-D4": 258.9, "ωB97M(2)": 262.9, "CCSD(T)": 260.1}, "agreement": "They agree on its sign, and span 4 kJ/mol, or 2% of ωB97M-V's.", "the_same_in_plane_waves": {"rev-vdW-DF2": 243.6, "r²SCAN+rVV10": 258.2, "optB88-vdW": 246.6, "RPBE": 239.5}, "PBE0-D3(BJ)_entropy_at_298_K_and_1_bar_J_per_mol_K": -7}, "in_PBE0-D3(BJ)": {"imaginary_wavenumber_cm⁻¹": 1751, "breaking": [{"bond": "N–H", "length_Å": 1.488, "PBE0_order": 0.3}, {"bond": "C–N", "length_Å": 1.598, "PBE0_order": 0.74}], "forming": [{"bond": "N–H", "length_Å": 1.213, "PBE0_order": 0.52}], "atoms_Å": "C 0.000 0.000 0.000; H -0.046 0.065 -1.085; H 0.931 -0.494 0.287; H 0.023 1.011 0.415; C -1.188 -0.758 0.480; N -2.177 -1.314 0.007; H -2.243 -1.480 1.484; N -1.308 -0.964 2.060; H -1.461 -0.131 2.624; H -0.604 -1.551 2.503"}}, "forward_rate_at_300_°C": {"log10_per_s_in_100_Pa_of_N2": {"ωB97M-V": -11.2, "PBE0-D3(BJ)": -11.2, "r²SCAN-D4": -10.9, "ωB97M(2)": -11.2, "CCSD(T)": -11.0}, "in_ωB97M-V": {"at_high_pressure": {"log10_per_s": -11.2, "Arrhenius_energy_kJ_per_mol": 268, "log10_of_the_prefactor_per_s": 13.2}, "log10_of_the_share_of_10_Pa_of_this_reactant_that_this_step_alone_would_split_at_equilibrium": 0.0}}}, {"reaction": "CH3C(NH)NH2 → NH2CNH + CH3", "how": "a covalent bond breaks", "products_less_the_molecule": {"enthalpy_at_298_K_kJ_per_mol": {"ωB97M-V": 380.7, "PBE0-D3(BJ)": 368.6, "r²SCAN-D4": 345.2, "ωB97M(2)": 384.3, "CCSD(T)": 377.9}, "agreement": "They agree on its sign, and span 39 kJ/mol, or 10% of ωB97M-V's.", "the_same_in_plane_waves": {"rev-vdW-DF2": 361.9, "r²SCAN+rVV10": 347.3, "optB88-vdW": 354.5, "RPBE": 330.4}, "PBE0-D3(BJ)_entropy_at_298_K_and_1_bar_J_per_mol_K": 168}, "ceiling_on_the_forward_rate_at_300_°C": {"log10_per_s_in_100_Pa_of_N2": {"ωB97M-V": -15.8, "PBE0-D3(BJ)": -14.7, "r²SCAN-D4": -12.6, "ωB97M(2)": -16.1, "CCSD(T)": -15.5}, "in_ωB97M-V": {"at_high_pressure": {"log10_per_s": -15.7, "Arrhenius_energy_kJ_per_mol": 382, "log10_of_the_prefactor_per_s": 19.1}, "log10_of_the_share_of_10_Pa_of_this_reactant_that_this_step_alone_would_split_at_equilibrium": -10.9}}}, {"reaction": "CH3C(NH)NH2 → CH2C(NH)NH2 + H", "how": "a covalent bond breaks", "products_less_the_molecule": {"enthalpy_at_298_K_kJ_per_mol": {"ωB97M-V": 400.7, "PBE0-D3(BJ)": 385.4, "r²SCAN-D4": 377.5, "ωB97M(2)": 403.4, "CCSD(T)": 399.7}, "agreement": "They agree on its sign, and span 26 kJ/mol, or 6% of ωB97M-V's.", "the_same_in_plane_waves": {"rev-vdW-DF2": 393.3, "r²SCAN+rVV10": 377.6, "optB88-vdW": 388.5, "RPBE": 371.2}, "PBE0-D3(BJ)_entropy_at_298_K_and_1_bar_J_per_mol_K": 112}, "ceiling_on_the_forward_rate_at_300_°C": {"log10_per_s_in_100_Pa_of_N2": {"ωB97M-V": -19.9, "PBE0-D3(BJ)": -18.5, "r²SCAN-D4": -17.8, "ωB97M(2)": -20.1, "CCSD(T)": -19.8}, "in_ωB97M-V": {"at_high_pressure": {"log10_per_s": -19.9, "Arrhenius_energy_kJ_per_mol": 405, "log10_of_the_prefactor_per_s": 17.0}, "log10_of_the_share_of_10_Pa_of_this_reactant_that_this_step_alone_would_split_at_equilibrium": -13.2}}}], "these_channels_together": {"conditions": "10 Pa of the vapour in 100 Pa of N2. In ωB97M-V at 300 °C the fastest is CH3C(NH)NH2 → CH3CN + NH3, which has the rate of its saddle. It's for single molecules, with no oligomer counted.", "fastest_of_them_at_300_°C": "the same in every method", "log10_of_the_forward_rate_per_s": {"100 °C": {"ωB97M-V": -24.3, "PBE0-D3(BJ)": -24.2, "r²SCAN-D4": -23.7, "ωB97M(2)": -24.3, "CCSD(T)": -23.9}, "200 °C": {"ωB97M-V": -16.4, "PBE0-D3(BJ)": -16.4, "r²SCAN-D4": -15.9, "ωB97M(2)": -16.4, "CCSD(T)": -16.1}, "300 °C": {"ωB97M-V": -11.2, "PBE0-D3(BJ)": -11.2, "r²SCAN-D4": -10.9, "ωB97M(2)": -11.2, "CCSD(T)": -11.0}, "400 °C": {"ωB97M-V": -7.6, "PBE0-D3(BJ)": -7.6, "r²SCAN-D4": -7.2, "ωB97M(2)": -7.6, "CCSD(T)": -7.4}}, "spread_across_methods_in_powers_of_ten": {"100 °C": 0.6, "200 °C": 0.5, "300 °C": 0.4, "400 °C": 0.4}, "°C_at_which_the_forward_rate_reaches_0.01_per_s": {"ωB97M-V": 645, "PBE0-D3(BJ)": 640, "r²SCAN-D4": 610, "ωB97M(2)": 645, "CCSD(T)": 635}, "°C_at_which_CH3C(NH)NH2 → CH3CN + NH3_alone_would_split_1%_of_10_Pa_of_its_reactant_at_equilibrium": {"ωB97M-V": "under 25", "PBE0-D3(BJ)": "under 25", "r²SCAN-D4": "under 25", "ωB97M(2)": "under 25", "CCSD(T)": "under 25"}}, "species": [{"species": "CH3C(NH)NH2", "spin_in_ωB97M-V": "singlet", "in_PBE0-D3(BJ)": {"bond_lengths_Å": {"C–H": [1.09], "C–C": [1.5], "C–N": [1.27, 1.37], "N–H": [1.0, 1.01]}, "dipole_moment_D": 2.96, "highest_filled_level_eV": -6.93, "orbital_gap_eV": 6.58, "zero_point_energy_kJ_per_mol": 227.2, "entropy_at_298_K_J_per_mol_K": 297, "atoms_Å": "C 0.000 0.000 0.000; H 0.200 1.006 0.374; H 0.223 -0.702 0.807; H 0.671 -0.207 -0.831; C -1.434 -0.125 -0.431; N -1.849 -0.423 -1.597; H -1.068 -0.553 -2.231; N -2.343 0.163 0.553; H -3.298 -0.077 0.345; H -2.062 0.067 1.512"}}, {"species": "CH3", "spin_in_ωB97M-V": "doublet", "in_PBE0-D3(BJ)": {"bond_lengths_Å": {"C–H": [1.08]}, "atoms_Å": "C 0.000 0.000 0.000; H 0.208 0.568 0.894; H -0.318 -1.029 0.076; H 0.110 0.460 -0.970"}}, {"species": "NH2CNH", "spin_in_ωB97M-V": "doublet", "in_PBE0-D3(BJ)": {"bond_lengths_Å": {"N–H": [1.0, 1.01], "C–N": [1.24, 1.33]}, "atoms_Å": "N 0.000 0.000 0.000; H -0.709 0.250 0.675; C 1.047 -0.528 0.412; N 2.105 -0.973 -0.267; H 2.919 -1.283 0.225; H 2.179 -0.822 -1.263"}}, {"species": "CH2C(NH)NH2", "spin_in_ωB97M-V": "doublet", "in_PBE0-D3(BJ)": {"bond_lengths_Å": {"C–H": [1.08], "C–C": [1.42], "C–N": [1.3, 1.38], "N–H": [1.0, 1.01]}, "atoms_Å": "C 0.000 0.000 0.000; H -0.609 0.885 0.130; H 0.146 -0.384 -0.999; C 0.598 -0.672 1.101; N 1.295 -1.763 0.999; H 1.320 -2.065 0.030; N 0.381 -0.154 2.362; H 0.241 0.838 2.432; H 0.984 -0.540 3.069"}}, {"species": "H", "spin_in_ωB97M-V": "doublet"}, {"species": "CH3CN", "spin_in_ωB97M-V": "singlet", "in_PBE0-D3(BJ)": {"bond_lengths_Å": {"C–H": [1.09], "C–C": [1.45], "C–N": [1.15]}, "atoms_Å": "C 0.000 0.000 0.000; H 0.787 0.729 0.194; H -0.130 -0.622 0.886; H 0.305 -0.633 -0.834; C -1.240 0.679 -0.318; N -2.223 1.217 -0.570"}}, {"species": "NH3", "spin_in_ωB97M-V": "singlet", "in_PBE0-D3(BJ)": {"bond_lengths_Å": {"N–H": [1.01]}, "atoms_Å": "N 0.000 0.000 0.000; H 0.596 0.216 -0.789; H -0.093 -1.007 0.032; H -0.916 0.374 -0.212"}}], "relaxed_again_in_plane_waves": {"method": "From the same search, relaxed in rev-vdW-DF2 with the spin held, and with vibrations by finite differences. Its entropy is harmonic, at 1 bar, with softer modes raised to 50 cm⁻¹.", "species": [{"species": "CH3C(NH)NH2", "in_rev-vdW-DF2": {"spin": "singlet", "entropy_at_298_K_J_per_mol_K": 295, "wavenumbers_cm⁻¹_(imaginary_as_negative)": "88 362 421 482 517 574 798 837 972 1022 1109 1120 1345 1389 1430 1435 1575 1651 2945 3001 3051 3401 3468 3590"}}]}, "run_times": ["search over shapes, conformers and spins, with the learned potential OrbMol-v2, 6 runs (4 to 10 atoms): 11 to 35 s each on 4 vCPUs (AMD EPYC).", "rev-vdW-DF2 relaxations and vibrations in plane waves, in the DFT code (10 atoms): 554 s on 8 vCPUs (AMD EPYC).", "single points in four functionals in plane waves, in the DFT code, 9 runs (1 to 10 atoms): 54 to 123 s each on 8 vCPUs (AMD EPYC).", "PBE0-D3(BJ) relaxations and vibrations, in the DFT code, 7 runs (1 to 10 atoms): 3 to 67 s each on 4 vCPUs (AMD EPYC).", "single points in four functionals, with PBE0's charges and bond orders, in the DFT code, 8 runs (1 to 10 atoms): 4 to 49 s each on 4 vCPUs (AMD EPYC).", "survey of the ways to fall apart, with the learned potential OrbMol-v2 (10 atoms): 35 s on 4 vCPUs (AMD EPYC).", "CCSD(T) in a triple-zeta basis, and MP2 in a quadruple-zeta one, in the DFT code, 3 runs (9 to 10 atoms): 14 to 72 s each on 8 vCPUs (AMD EPYC).", "CCSD(T) in a triple-zeta basis, and MP2 in a quadruple-zeta one, in the DFT code, 5 runs (1 to 6 atoms): 2 to 25 s each on 4 vCPUs (AMD EPYC).", "search for a saddle point, with the learned potential OrbMol-v2, 2 runs (10 atoms): 55 to 164 s each on 4 vCPUs (AMD EPYC).", "PBE0-D3(BJ) saddle search and vibrations, in the DFT code (10 atoms): 109 s on 4 vCPUs (AMD EPYC)."]}